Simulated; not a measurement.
{"formula": "NaPaBrCl4", "space_group": "C2/m", "property": "band gap", "method": {"name": "HSE06, without phonons or spin–orbit coupling", "program": "dft", "known_error": "We have no test on such magnets, and in our tests on four magnetic dioxides of actinides HSE06 missed the measured gap by 0.3 eV on average."}, "notes": ["Spin–orbit coupling, which is left out, splits a partly filled f shell, and may change this gap markedly.", "The remaining notes are on the crystal's structure and ground state.", "Few compounds of Pa have been made, so a missing competing phase is likelier than usual.", "A partly filled 5f shell has several states in r²SCAN, and a calculation can end in one that is up to 0.1 eV per atom above the lowest, with another gap and another ranking of the magnetic orders.", "r²SCAN puts the filled 5f levels of protactinium too high and the empty ones too low, so the real gap may be much wider than r²SCAN's, as it was by 1.5 to 2 eV in our tests of three dioxides.", "r²SCAN+rVV10 can choose the wrong magnetic order, or give one to a crystal that really has none."], "caution": "The crystal's structure or ground state is in some doubt; see the notes after the results.", "structure": {"cell": {"a": 12.119, "b": 8.846, "c": 9.034, "beta": 106.12}, "sites": [["Na", "4i", 0.118, 0, 0.3803], ["Pa", "4i", 0.3473, 0, 0.801], ["Br", "4i", 0.4046, 0, 0.1352], ["Cl", "4i", 0.1189, 0, 0.6947], ["Cl", "4i", 0.3512, 0, 0.5157], ["Cl", "8j", 0.1449, 0.2072, 0.1734]], "relaxed_in": "r²SCAN+rVV10", "starting_structure": "a calculated one from the Alexandria database"}, "values": {"band_gap_eV": 3.05, "gap_type": "direct", "valence_top_at": "Γ", "conduction_bottom_at": "Γ", "least_direct_gap_eV": 3.05, "band_gap_with_spin_orbit_eV": null}, "ground_state": {"method": "r²SCAN+rVV10", "program": "dft", "energy_above_hull_meV_per_atom": 78, "band_gap_eV": 1.06, "band_gap_with_spin_orbit_eV": 0.89, "magnetic_order": "antiferromagnetic", "kind_of_order_is_decided_in_this_method": false}, "notes_on_the_results": {"notes": ["HSE06 with spin–orbit coupling isn't set up here for magnets. The change that the coupling makes in r²SCAN+rVV10 would leave a gap of 2.87 eV, but what it does to this partly filled shell there needn't hold in HSE06.", "The remaining notes are on the crystal's structure and ground state.", "The crystal's relaxation moved far from the starting structure.", "The ground state's moments on protactinium are the spins alone, without the orbital moments that spin–orbit coupling brings. The real moments on protactinium, and their order, may be quite different, or they may vanish.", "The magnetic order is undecided, since the lowest states are too close to rank with confidence.", "The gap depends on the order: in r²SCAN+rVV10 and on the same k-points, another state, with a net moment of 1.0 μB per formula unit, has a gap that is 0.20 eV narrower."]}, "run_times": {"this_property": ["HSE06 single point with band energies, 2 runs (14 atoms, 18 k-points, bands at 4 k-points, spin-polarised): 5.7 to 9.0 min each on 16 vCPUs (Intel Xeon).", "PBEsol+U single point, 2 runs (14 atoms, 9 k-points, spin-polarised): 32 to 41 s each on 4 vCPUs (Intel Xeon).", "PBEsol+U search for the lowest filling of the orbitals (14 atoms, 9 k-points, spin-polarised, light settings): 62 s on 4 vCPUs (Intel Xeon).", "Together these used 4.1 vCPU-hours."]}}